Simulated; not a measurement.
{"formula": "Cs3Ca2PaO6", "space_group": "C2/m", "property": "spin–orbit splittings at the band edges", "method": {"name": "r²SCAN with spin–orbit coupling", "program": "dft", "known_error": "In our tests on 11 semiconductors with no atom heavier than tellurium, r²SCAN's split-off energies were typically 5% under the measured ones (in Carrier and Wei, arXiv:cond-mat/0403409), while its gaps are usually too narrow, and its spin splittings have had only one test against measurement (Sakano et al., arXiv:1205.3005)."}, "notes": ["The bands, and so the gap, were made self-consistent with spin–orbit coupling, with no atom moved.", "The crystal has an inversion, which with time reversal keeps every level twofold, so no band's spins are split.", "Coordinates of k are in the reciprocal axes of the conventional cell.", "The remaining notes are on the crystal's structure and ground state.", "Few compounds of Pa have been made, so a missing competing phase is likelier than usual.", "Where empty 5f levels set the gap, that in r²SCAN can be far narrower than a hybrid functional's, and we haven't tested it against measurement.", "With spin–orbit coupling a gap in r²SCAN is usually too narrow, so it needn't be nearer the real one than the gap without."], "values": {"r²SCAN_gap_without_the_coupling_eV": 3.25, "r²SCAN_gap_with_the_coupling_eV": 2.99, "valence_top_at": "zone-boundary point k = (0, 1, 0)", "conduction_bottom_at": "zone-boundary point k = (0.5, 0.5, −0.5)", "valence_spin_splitting_meV": 0, "valence_spin_splitting_coefficient_α_eV_Å": 0, "conduction_spin_splitting_meV": 0, "conduction_spin_splitting_coefficient_α_eV_Å": 0}, "structure": {"cell": {"a": 6.203, "b": 10.747, "c": 7.138, "beta": 106.73}, "sites": [["Cs", "2a", 0, 0, 0], ["Cs", "4g", 0, 0.3297, 0], ["Ca", "4h", 0, 0.1666, 0.5], ["Pa", "2d", 0, 0.5, 0.5], ["O", "4i", 0.2512, 0, 0.6694], ["O", "8j", 0.2085, 0.3475, 0.6665]], "relaxed_in": "r²SCAN", "starting_structure": "a calculated one from the Alexandria database"}, "ground_state": {"method": "r²SCAN", "program": "dft", "energy_above_hull_meV_per_atom": 0, "magnetic_order": "none"}, "notes_on_the_results": {"notes": ["Without the coupling, neither edge is a threefold level that lies clear of the other bands, so no split-off energy is given."]}, "run_times": {"this_property": ["r²SCAN+SOC single point with band energies (12 atoms, 45 k-points, with a search for the band edges over many further k-points): 24 s on 16 vCPUs (Intel Xeon)."]}}